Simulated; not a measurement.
{"formula": "YbZn2As2", "space_group": "P-3m1", "property": "surface energy and work function", "of": {"face": "(1 0 -1 0)", "terminations": ["half a plane of ZnAs, with ZnAs at 1.20 Å beneath it as cut", "half a plane of ZnAs, with Yb at 1.20 Å beneath it as cut"]}, "method": {"name": "r²SCAN on a slab", "program": "dft", "known_error": "In our r²SCAN tests, work functions were 0.2 eV too low on average and up to 0.7 (37 faces of 16 crystals), and five elements' mean surface energies within 21% of measurement; compounds' are untested."}, "notes": ["The surface stress is rough: in our test on one face of a metal, it went from 0.8 to 1.9 N/m with the mesh and the thickness.", "The cut leaves half of one plane on each side, and a face that ends in a whole plane can have very different values.", "The cut breaks 10.6 Zn–As (2.51 Å), 8.8 Yb–As (2.96 Å) and 8.8 Yb–Zn (3.46 Å) bonds per nm², besides 5.3 Zn–Zn (3.02 Å) contacts, for the two new faces together.", "The slab's two sides differ, so its energy and stress are their means, and any pair of numbers is in the order of the terminations.", "The slab is bare and stoichiometric. A learned potential (PET-OMat) chose its cut and starting positions, from which r²SCAN relaxed it, with its middle held. A reconstruction may have been missed, and no other thickness was tried.", "The values leave out spin–orbit coupling.", "The remaining notes are on the crystal's structure and ground state.", "r²SCAN binds trivalent Yb too weakly, by about 0.6 eV for each Yb atom beyond its usual error, and divalent YbCl₂ by 0.4, in our tests against measurement."], "caution": "Some of these results are doubtful; see the notes after them.", "structure": {"cell": {"a": 4.155, "c": 6.818}, "sites": [["Yb", "1a", 0, 0, 0], ["Zn", "2d", "1/3", "2/3", 0.365], ["As", "2d", "1/3", "2/3", 0.7444]], "relaxed_in": "r²SCAN", "starting_structure": "a calculated one from the Materials Project", "slab": {"atoms": 40, "thickness_A": 14.4, "surface_cell": {"a": 7.98, "b": 7.98, "gamma": 62.7}}}, "values": {"mean_surface_energy_J_per_m2": 1.12, "work_function_eV": [5.09, 3.98], "mean_tensile_surface_stress_averaged_over_directions_N_per_m": 0.7, "outer_atoms_move_out_from_slab_middle_A": [{"Zn": -0.56, "As": 0.18}, {"Zn": -0.44, "As": 0.04}]}, "ground_state": {"method": "r²SCAN", "program": "dft", "energy_above_hull_meV_per_atom": 0, "magnetic_order": "none"}, "notes_on_the_results": {"notes": ["Relaxing forms new Zn–As bonds of 2.44 Å in place of severed ones.", "It moves Zn atoms by up to 2.6 Å, so the values are of a face that has rearranged, and may no longer end as it was cut.", "Another cut of this face gives 1.0 J/m², as the mean of its two sides.", "Another cut of this face gives 0.88 J/m².", "The remaining notes are on the crystal's structure and ground state.", "r²SCAN puts ytterbium's filled 4f states too high, which often closes a gap. In that functional the crystal's electrons nearly fill whole bands, so the real one may well be a semiconductor.", "Spin–orbit coupling takes the ground state's density of states at the Fermi level from 0.14 to 1.52 per eV per atom. So large a change may come from a sharp peak, and is then unreliable."]}, "run_times": {"this_property": ["The learned potential PET-OMat, first guess at the structure, which DFT may not use (5 atoms): 8 s on 4 vCPUs (AMD EPYC).", "The learned potential PET-OMat, screening and relaxations of candidate slabs, 3 runs (at most 112 atoms): from 25 s (1 face) to 2.2 min (12 faces) on 16 vCPUs, summing to 3.4 min.", "r²SCAN relaxation in a fixed cell, 5 runs (cell with vacuum): from 7 s (15 atoms, 81 k-points, 5 steps) to 5.6 min (40 atoms, 25 k-points, 11 steps) on 16 vCPUs, summing to 9.7 min.", "r²SCAN single point, 7 runs: from 7 s (15 atoms, 169 k-points, cell with vacuum) to 5.2 min (40 atoms, 49 k-points, cell with vacuum) on 16 vCPUs, summing to 8.9 min.", "r²SCAN single point, 2 runs (5 atoms): 20 s (1,690 k-points) and 88 s (1,976 k-points) on 4 vCPUs (Intel Xeon).", "Together these used 6.0 vCPU-hours.", "These runs were for 5 cuts of its faces together."]}}